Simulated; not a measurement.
{"formula": "Ba3Mn2S6", "space_group": "I4/mmm", "property": "lattice thermal conductivity", "of": {"temperature_K": 300}, "method": {"name": "the phonons' Boltzmann equation with three-phonon, four-phonon and isotope scattering but none by electrons or spins, and wave-like tunnelling between branches, on forces from r²SCAN+rVV10", "program": "The DFT code, phono3py 4.13 and FourPhonon 1.3, with our own scripts for the force constants", "known_error": "In our test on six metals, against the lattice's part in published calculations that have the electrons' scattering, three came within 15% and three were about 2 to 4 times too high, and four carbides and nitrides that we checked for their high values were 4 to 9 times too high."}, "notes": ["The crystal is taken as perfectly ordered, and any mixing of its elements on one kind of site, as in a solid solution, would usually lower the conductivity, and greatly if their masses differ widely.", "The conductivity is a mean over directions, for the perfect lattice as it is at 0 K, whether or not that survives to this temperature.", "The force constants were fitted to the forces in 42 randomly displaced supercells, without the long-range forces of Born charges, which need a gap.", "The forces are those of the antiferromagnetic state that was calculated, at 0 K. Heat that the spins carry is left out, and so is their scattering of phonons. That scattering would lower the lattice's part, above all where the spins are disordered.", "The strongest bonds set the cubic forces' share, which says little of a loosely held atom.", "The carriers' medians are weighted by the heat that each mode carries, and that of the free path needn't be the product of the other two. These medians follow whichever modes still carry the heat, so more scattering can raise them.", "Branches are counted from the lowest at each wavevector.", "The phonons' mesh has 726 wavevectors, and a listed mode's share of the heat is that of all its equivalent wavevectors together. The modes nearest Γ also stand for the longer waves that the mesh misses, so their shares, and those of the lowest frequencies, depend on the mesh.", "Tunnelling between branches is in the conductivity, and is left out of the shares of the heat and of the medians.", "An element's sites are numbered in the order in which the structure lists them.", "The heat capacity and the diffusivity too are the vibrations' alone.", "The supercells' electrons are smeared by 0.2 eV, which weakens any anomaly that comes from the Fermi surface.", "Wavevectors q are in the reciprocal axes of the conventional cell.", "The remaining notes are on the crystal's structure and ground state.", "Without a U, r²SCAN+rVV10 can turn an insulating sulfide or selenide with moments into a metal, as r²SCAN did GaV₄S₈ in our tests, though most such metals had no gap in HSE06 either.", "r²SCAN+rVV10 can give a metal moments that are too large, or that the real one lacks, and can choose the wrong order."], "caution": "The crystal's structure or ground state is in some doubt; see the notes after the results.", "structure": {"cell": {"a": 4.688, "c": 25.174}, "sites": [["Ba", "2a", 0, 0, 0], ["Ba", "4e", 0, 0, 0.1776], ["Mn", "4e", 0, 0, 0.3942], ["S", "4e", 0, 0, 0.3023], ["S", "8g", 0, 0.5, 0.0848]], "relaxed_in": "r²SCAN+rVV10", "starting_structure": "a calculated one from the Alexandria database"}, "values": {"conductivity_W_per_m_K": 1.9, "conductivity_by_axis_W_per_m_K": {"a": 2.3, "b": 2.3, "c": 1.3}, "isotopically_pure_conductivity_W_per_m_K": 2.0, "conductivity_in_100_nm_grains_W_per_m_K": 1.6, "conductivity_by_axis_within_one_100_nm_grain_W_per_m_K": {"a": 1.9, "b": 1.9, "c": 0.84}, "frequency_below_which_heat_is_carried_in_100_nm_grains_cm-1": {"50%": 62, "90%": 215}, "percent_of_heat_by_the_lowest_three_branches_in_100_nm_grains": 47, "lattice_thermal_diffusivity_mm2_per_s": 1.3, "isochoric_heat_capacity_MJ_per_m3_K": 1.55, "heat_carriers": {"median_free_path_nm": 12, "median_speed_km_per_s": 2.1, "median_lifetime_ps": 5.9, "percent_of_heat_capacity_that_carries_half_the_heat": 1.7}, "frequency_below_which_heat_is_carried_cm-1": {"50%": 52, "90%": 201}, "percent_of_heat_by_frequency_cm-1": {"0 to 25": 19, "25 to 50": 30, "50 to 75": 21, "75 to 100": 6, "100 to 125": 4, "125 to 150": 3, "150 to 175": 5, "175 to 200": 4, "200 to 225": 4, "225 to 250": 3, "over 250": 4}, "percent_of_heat_by_branch": {"1": 17, "2": 21, "3": 18, "4": 5, "5": 8, "6": 1, "7 to 33": 30}, "modes_that_carry_the_most_heat": [{"branch": 3, "at": "q = (1/11, 0, 1/3)", "equivalent_wavevectors": 8, "frequency_cm-1": 34, "speed_km_per_s": 4.1, "lifetime_ps": 15, "percent_of_heat": 3.9}, {"branch": 3, "at": "q = (0, 0, 1/3)", "equivalent_wavevectors": 2, "frequency_cm-1": 20, "speed_km_per_s": 4.4, "lifetime_ps": 68, "percent_of_heat": 3.6}, {"branch": 3, "at": "q = (1/11, 0, 0)", "equivalent_wavevectors": 4, "frequency_cm-1": 29, "speed_km_per_s": 4.2, "lifetime_ps": 18, "percent_of_heat": 3.1}, {"branch": 1, "at": "q = (1/11, 0, 1/3)", "equivalent_wavevectors": 8, "frequency_cm-1": 19, "speed_km_per_s": 2.4, "lifetime_ps": 28, "percent_of_heat": 2.4}, {"branch": 2, "at": "q = (1/11, 0, 1/3)", "equivalent_wavevectors": 8, "frequency_cm-1": 20, "speed_km_per_s": 2.5, "lifetime_ps": 22, "percent_of_heat": 2.1}, {"branch": 3, "at": "q = (1/11, 1/11, 1/3)", "equivalent_wavevectors": 8, "frequency_cm-1": 45, "speed_km_per_s": 4.0, "lifetime_ps": 9.9, "percent_of_heat": 2.1}, {"branch": 1, "at": "q = (1/11, 0, 0)", "equivalent_wavevectors": 4, "frequency_cm-1": 14, "speed_km_per_s": 2.2, "lifetime_ps": 38, "percent_of_heat": 1.9}, {"branch": 2, "at": "q = (1/11, 1/11, 1/3)", "equivalent_wavevectors": 8, "frequency_cm-1": 24, "speed_km_per_s": 2.5, "lifetime_ps": 20, "percent_of_heat": 1.7}], "heat_capacity_weighted_anharmonic_linewidth_percent_of_frequency": 2.6, "cubic_forces_at_classical_thermal_displacements_percent_of_harmonic": 22, "four_phonon_percent_of_heat_carrying_phonons_scattering": 8, "tunnelling_percent_of_conductivity": 7}, "ground_state": {"method": "r²SCAN+rVV10", "program": "dft", "energy_above_hull_meV_per_atom": 34, "magnetic_order": "antiferromagnetic", "kind_of_order_is_decided_in_this_method": false}, "notes_on_the_results": {"notes": ["In r²SCAN+rVV10 the crystal has no gap, or one of under 0.1 eV. Heat that electrons carry, which is most of a good metal's, is left out, and so is their scattering of phonons. In our test, InAs, InSb and black phosphorus, whose calculated gaps are under 0.1 eV, came within 13% of their measured conductivities. Cu, TiC and θ-TaN came within 15% of the lattice's part in published calculations that have that scattering, but W was 4 times as high. Al was about 2 to 3.5 times as high as published even without it. TiN, HfN, TaC and NbC, which were checked for their high values, were 4 to 9 times as high as published lattice parts.", "The conductivity would be 9% higher without four-phonon scattering, and 1% lower in the relaxation-time approximation.", "Our own correction for the longest sound waves, which phono3py's mesh samples poorly, gives 9% of the conductivity.", "The grains' walls are taken to scatter every phonon. The conductivity in grains includes 0.15 W/(m K) of tunnelling, which was calculated again with the walls' scattering added to the modes' widths. The values by axis within one grain include tunnelling.", "Tunnelling isn't calculated again for the mean values without four-phonon scattering and with one isotope of each element, but is held at 0.14 W/(m K).", "By the fitted force constants, the lowest optical mode at Γ is 46 cm⁻¹, moving the atoms mostly perpendicular to c, with 59% of its kinetic energy on Ba (59% on Ba2), 22% on S (12% on S2) and 20% on Mn; and the lowest mode of the waves that double the cell, at the zone-boundary point q = (0, 0, 1), is 25 cm⁻¹, moving the atoms mostly perpendicular to c, with 59% of its kinetic energy on Ba (31% on Ba2 and 28% on Ba1), 26% on S (20% on S2) and 15% on Mn. Under 40 cm⁻¹ the fit can be off by tens of cm⁻¹, and can hide a weak instability. A mode can be low because its atoms are heavy, so these shares needn't show which atom is held most loosely.", "A separate calculation of its harmonic spectrum, by frozen waves, found no imaginary mode at its own wavevectors.", "The remaining notes are on the crystal's structure and ground state.", "The magnetic order is undecided, since the lowest states are too close to rank with confidence."]}, "run_times": {"this_property": ["Drawing of randomly displaced supercells: 2 s on 4 vCPUs (Intel Xeon).", "r²SCAN+rVV10 single point, 46 runs (spin-polarised): from 38 s (66 atoms, 12 k-points) to 6.6 min (110 atoms, 32 k-points) on 16 vCPUs (AMD EPYC), summing to 72 min.", "phono3py and FourPhonon, phonon Boltzmann transport with three-phonon scattering and randomly sampled four-phonon processes, after a fit of force constants to given forces (11 atoms, 726 three-phonon q-points): 3.1 min on 16 vCPUs (AMD EPYC).", "Together these used 20 vCPU-hours."]}}